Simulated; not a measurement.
{"formula": "BiGaCrO5", "space_group": "C2/c", "property": "band gap", "method": {"name": "HSE06, without phonons or spin–orbit coupling", "program": "dft", "known_error": "In our tests on 44 magnetic insulators of 3d metals, HSE06 missed the measured gap, mostly an edge of absorption, by 0.7 eV on average, and was usually too wide."}, "notes": ["The least direct gap is taken within one spin.", "Spin–orbit coupling, which is left out, may narrow or close this gap.", "In our tests on 266 insulators with bismuth, it took 0.45 eV off the gap in the median, and up to 1.7.", "HSE06's band edges were sought on its k-mesh, at points where the ground state's bands lie at or near their edges, and where its own levels pointed to a narrower gap. So a place that symmetry doesn't fix is usually taken from those bands, and is only rough.", "HSE06 can hold up moments and open a false gap in a compound that is really a metal, as many with one d electron or a mixed valence are.", "HSE06 with spin–orbit coupling isn't set up here for magnets.", "Coordinates of k are in the reciprocal axes of the conventional cell.", "The remaining notes are on the crystal's structure and ground state.", "r²SCAN+U can choose the wrong magnetic order, or give one to a crystal that really has none."], "caution": "Some of these results are doubtful; see the notes after them.", "structure": {"cell": {"a": 6.667, "b": 8.931, "c": 7.068, "beta": 113.49}, "sites": [["Bi", "4e", 0, 0.3291, 0.25], ["Ga", "4e", 0, 0.6826, 0.25], ["Cr", "4a", 0, 0, 0], ["O", "4e", 0, 0.0615, 0.25], ["O", "8f", 0.1028, 0.2049, 0.5923], ["O", "8f", 0.193, 0.4512, 0.9254]], "relaxed_in": "r²SCAN+U (U = 1 eV on Cr)", "starting_structure": "a calculated one from the Alexandria database"}, "values": {"band_gap_eV": 0.78, "gap_type": "indirect", "valence_top_at": "near k = (0.61, 0, −0.49)", "conduction_bottom_at": "Γ", "least_direct_gap_eV": 0.9, "least_direct_gap_at": "Γ", "band_gap_with_spin_orbit_eV": null, "sizes_of_the_largest_moments_within_atomic_spheres_μB": {"Cr": 1.74, "O": 0.11}}, "ground_state": {"method": "r²SCAN+U", "program": "dft", "energy_above_hull_meV_per_atom": 92, "band_gap_eV": 0.0, "band_gap_with_spin_orbit_eV": 0.0, "magnetic_order": "ferromagnetic"}, "notes_on_the_results": {"notes": ["Those differ slightly, which adds to the error of any difference between the runs, and can by itself fail a check.", "Both edges belong to the majority spin.", "The structure was relaxed as a metal's, since r²SCAN+U leaves it no gap.", "The remaining notes are on the crystal's structure and ground state.", "The crystal comes out as a metal with its U, which suits insulators: a U favours moments, and an order of charges or orbitals that would open a gap can be missed."]}, "run_times": {"this_property": ["HSE06 single point with band energies, 3 runs (16 atoms, 84 k-points, spin-polarised): from 1.9 min to 2.3 min (both of those: bands at 13 k-points) on 16 vCPUs (AMD EPYC), summing to 6.2 min.", "PBEsol+U single point, 3 runs (16 atoms, 18 k-points, spin-polarised): 13 to 18 s each on 4 vCPUs (AMD EPYC), summing to 49 s.", "PBEsol+U search for the lowest filling of the orbitals (16 atoms, 18 k-points, spin-polarised, light settings): 89 s on 4 vCPUs (AMD EPYC).", "PBEsol+U single point (16 atoms, 18 k-points, spin-polarised): 13 s on 4 vCPUs (AMD EPYC).", "Together these used 1.8 vCPU-hours."]}}